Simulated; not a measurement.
{"formula": "TeO2", "space_group": "Fdd2", "property": "point defect", "of": {"defect": "Sn on Te's site"}, "method": {"name": "HSE06 supercell at one k-point, with the atoms held where r²SCAN left them after a search in PBEsol, and corrected for its size", "program": "VASP 6.6.1, with our DFT code for the band gap and the permittivities, and pydefect 0.10.1 for the correction"}, "notes": ["Charges from 0 to −2 were calculated, in a supercell of 54 atoms whose images lie 10.0 Å apart. There, at one mean-value k-point, away from Γ, VASP relaxed nine defect structures with PBEsol, and then, with r²SCAN, the best at each charge that the defect held. A relaxation stops, often at its first step in the second functional, once it is predicted to gain under 4 meV more in the first or 8 meV in the second, and that gain is counted. One that runs out of steps may have up to 50 meV left. The size correction (after Kumagai and Oba) uses a static permittivity of 5 to 28 by axis.", "Only the nearest neighbours are listed, so longer bonds may be left out.", "The remaining notes are on the crystal's structure and ground state.", "The gap in r²SCAN is typically 20 to 30% too narrow, by our tests."], "caution": "Some of these results are doubtful; see the notes after them.", "values": {"host_band_gap_eV": 4.4, "stable_charges": [0, -2], "further_charges_may_be_stable": true, "transition_levels": [{"charges": "0/-2", "above_valence_band_eV": 2.47, "below_conduction_band_eV": 1.93}]}, "structure": {"cell": {"a": 8.207, "b": 10.389, "c": 4.496}, "sites": [["Te", "8a", 0, 0, 0], ["O", "16b", 0.1015, 0.1879, 0.9641]], "relaxed_in": "r²SCAN", "starting_structure": "a calculated one from the Alexandria database"}, "ground_state": {"method": "r²SCAN", "program": "our DFT code", "energy_above_hull_meV_per_atom": 15, "magnetic_order": "none"}, "notes_on_the_results": {"notes": ["VASP then ran HSE06 on three of the defect's structures and on the perfect cell, with the atoms held. Those are the states that were stable in r²SCAN or might become so, and the hybrid hasn't tested any other charge. The valence-band top is the perfect cell's highest level, moved by r²SCAN's step from its k-point to the true top, and the gap of 4.4 eV is HSE06's by our DFT code. These values leave out spin–orbit coupling, which narrows the ground state's gap by 0.04 eV.", "As the Fermi level rises through the gap, the defect's charge goes from 0 to −2. (0/−2) lies 2.47 eV above the valence-band top and 1.93 eV below the conduction-band bottom. It takes more than one electron at once, but there the charge −1 lies 0.01 eV higher, so near that a negative U isn't shown. No positive state was found to be stable in the gap.", "Counting from the valence-band top, the study from r²SCAN's energies, in the same gap, has (0/−1) at 2.32 eV; (−1/−2) at 2.44 eV.", "At a charge of −2, it has 4 O at 2.11 to 2.38 Å, where Te had 4 O at 1.89 to 2.13 Å. At a charge of 0, it has 4 O at 1.94 to 1.99 Å, where Te had 4 O at 1.89 to 2.13 Å, and lies 0.3 Å off the site.", "No run was made at a positive charge, since the search stops where PBEsol shows no level of the defect's own for more holes, so such a state isn't ruled out.", "HSE06 often makes so wide a gap too narrow, by a few tenths of an eV or, in the widest, by over 2 eV, so levels may lie further from one edge or both than is given, and one just inside the true gap may be missed.", "The remaining notes are on the crystal's structure and ground state.", "The crystal lies 15 meV per atom above another structure of this formula, a measured one (COD 1520934) in space group P2_12_12_1.", "Another structure of this formula, a measured one (COD 1530871) in space group P4_32_12, lies 14 meV per atom below the crystal."], "on_the_method": {"known_error": "This sort of defect wasn't checked systematically, but donors' levels deeper than 0.1 eV were 0.3 eV from measured ones on average, and anion vacancies' 0.5 eV."}}, "run_times": {"this_property": ["Our DFT code, r²SCAN single point (6 atoms, 5×5×5 k-mesh): 5 s on 4 vCPUs (AMD EPYC).", "Our DFT code, HSE06 single point with band energies (6 atoms, 75 k-points, bands at 3 k-points): 23 s on 16 vCPUs (AMD EPYC).", "Our DFT code, r²SCAN single point with band energies (6 atoms, 7×7×7 k-mesh, bands at 4 k-points): 8 s on 4 vCPUs (AMD EPYC).", "Our DFT code, r²SCAN DFPT Γ-point phonons, permittivity and Born charges with their ground state (6 atoms, 5×5×5 k-mesh, further k-points of its own for the field's response): 11 s on 16 vCPUs (AMD EPYC).", "pydefect, finite-size charge corrections, 10 runs: 2 to 3 s each on 4 vCPUs, summing to 22 s.", "Its runs, timed or not, include those on the perfect crystal, and the semilocal search for the defect's structures."]}}